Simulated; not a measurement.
{"formula": "Y2(CN2)NBr", "space_group": "Cmmm", "property": "band gap", "method": {"name": "HSE06, without phonons or spin–orbit coupling, but for the values that name the coupling", "program": "dft", "known_error": "In our tests on 150 semiconductors to which it gave 1 to 4 eV, HSE06 missed the measured gap by 0.3 eV on average, and was up to about 1 eV too narrow in ionic ones."}, "notes": ["HSE06's band edges were sought on its k-mesh, at points where the ground state's bands lie at or near their edges, and where its own levels pointed to a narrower gap. So a place that symmetry doesn't fix is usually taken from those bands, and is only rough.", "Coordinates of k are in the reciprocal axes of the conventional cell."], "structure": {"cell": {"a": 9.224, "b": 13.118, "c": 3.73}, "sites": [["Y", "4g", 0.2206, 0, 0], ["Y", "4j", 0, 0.3681, 0.5], ["C", "4e", 0.25, 0.25, 0], ["N", "4h", 0.3458, 0, 0.5], ["N", "8p", 0.1689, 0.324, 0], ["Br", "4j", 0, 0.1267, 0.5]], "relaxed_in": "r²SCAN", "starting_structure": "a calculated one, made by putting other elements into a structure from the Materials Project or the Crystallography Open Database and relaxing it with the learned potential PET-OMat"}, "values": {"band_gap_eV": 2.89, "gap_type": "indirect", "valence_top_at": "zone-boundary point k = (0, 0, 0.5)", "conduction_bottom_at": "zone-boundary point k = (0, 1, 0)", "least_direct_gap_eV": 3.63, "least_direct_gap_at": "near k = (0, 0, 0.39)", "band_gap_with_spin_orbit_eV": 2.89}, "ground_state": {"method": "r²SCAN", "program": "dft", "energy_above_hull_meV_per_atom": 0, "band_gap_eV": 2.19, "magnetic_order": "none"}, "notes_on_the_results": {"notes": ["Spin–orbit coupling doesn't change the gap in r²SCAN on this structure, and so is taken not to change HSE06's."]}, "run_times": {"this_property": ["HSE06 single point with band energies (14 atoms, 54 k-points, bands at 6 k-points): 17 s on 16 vCPUs (AMD EPYC).", "r²SCAN+SOC single point with band energies (14 atoms, 40 k-points, with a search for the band edges over many further k-points): 9 s on 16 vCPUs (AMD EPYC).", "Together these used 6.9 vCPU-minutes.", "Of these, the runs added for a study of the band edges with spin–orbit coupling (methods run: r²SCAN+SOC) used 2.4 vCPU-minutes.", "A calculation may also rest on runs that weren't added for it."]}}